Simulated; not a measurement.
{"formula": "Li5CrBr8", "space_group": "Cmmm", "property": "band gap", "method": {"name": "HSE06, without phonons or spin–orbit coupling", "program": "dft", "known_error": "In our tests on 44 magnetic insulators of 3d metals, HSE06 missed the measured gap, mostly an edge of absorption, by 0.7 eV on average, and was usually too wide."}, "notes": ["The least direct gap is taken within one spin.", "HSE06's band edges were sought on its k-mesh, at points where the ground state's bands lie at or near their edges, and where its own levels pointed to a narrower gap. So a place that symmetry doesn't fix is usually taken from those bands, and is only rough.", "Excitations within a partly filled d shell can absorb light far below this gap.", "Coordinates of k are in the reciprocal axes of the conventional cell.", "The remaining notes are on the crystal's structure and ground state.", "r²SCAN+U can choose the wrong magnetic order, or give one to a crystal that really has none."], "caution": "The crystal's structure or ground state is in some doubt; see the notes after the results.", "structure": {"cell": {"a": 7.745, "b": 10.825, "c": 7.715}, "sites": [["Li", "2a", 0, 0, 0], ["Li", "8m", 0.25, 0.25, 0.2337], ["Cr", "2d", 0, 0, 0.5], ["Br", "4i", 0, 0.2522, 0], ["Br", "4j", 0, 0.234, 0.5], ["Br", "8o", 0.2316, 0, 0.2682]], "relaxed_in": "r²SCAN+U (U = 1 eV on Cr)", "starting_structure": "a calculated one, made by putting other elements into a structure from the Materials Project or the Crystallography Open Database and relaxing it with the learned potential PET-OMat"}, "values": {"band_gap_eV": 3.19, "gap_type": "indirect", "valence_top_at": "near k = (0, 0.59, 0.5)", "conduction_bottom_at": "zone-boundary point k = (0.5, 0.5, 0.5)", "least_direct_gap_eV": 3.35, "least_direct_gap_at": "Γ", "sizes_of_the_largest_moments_within_atomic_spheres_μB": {"Cr": 2.95}}, "ground_state": {"method": "r²SCAN+U", "program": "dft", "energy_above_hull_meV_per_atom": 4, "band_gap_eV": 2.32, "magnetic_order": "ferromagnetic", "kind_of_order_is_decided_in_this_method": false}, "notes_on_the_results": {"notes": ["Both edges belong to the majority spin.", "The remaining notes are on the crystal's structure and ground state.", "The magnetic order is undecided, since the lowest states are too close to rank with confidence.", "The gap depends on the order: in r²SCAN+U and on the same k-points, another state, with opposed spins and no net moment, has a gap that is 0.10 eV wider."]}, "run_times": {"this_property": ["HSE06 single point with band energies (14 atoms, 36 k-points, bands at 9 k-points, spin-polarised): 30 s on 16 vCPUs (AMD EPYC)."]}}